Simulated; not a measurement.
{"formula": "C10H8Br2N2Pb", "space_group": "C2/c", "property": "relaxed structure and formation energy", "method": {"name": "r²SCAN+rVV10", "program": "our DFT code", "known_error": "On molecular and organic crystals with hydrogen in our tests, none with a Hubbard U, it put 14 formation energies 0.1 eV per atom below their measured enthalpies, and made volumes 5% too small, on average. Its competing phases and elements may have used one too. Put on one zero, their energies agreed within 0.13 meV per atom in nine of ten, but about one magnetic run in fifty ended in another state."}, "notes": ["The values with spin–orbit coupling rest on a further run, with no atom moved. All the others leave it out. In our tests on six compounds, our DFT code and VASP differed by 0.01 eV per atom on average in the coupling's effect on the formation energy.", "The hull is built from a list of measured and predicted phases of these elements, in the same method. Most of those were relaxed by a learned potential and then loosely by DFT, which in a few left the potential's cell as it was.", "Without spin–orbit coupling, which lowers free atoms of Tl, Pb, Bi and Po, the cohesive energy is too high.", "The formation energy leaves out zero-point energy, which matters with so much hydrogen.", "An organic compound can lie far above the hull and still keep, since its bonds change only over high barriers.", "The groups are judged by their atoms' distances, and leave out bonds to metals.", "A label such as H1 counts that element's sites, in the structure's order.", "The formation energy is relative to N₂ molecules, H₂ molecules, fcc Pb, graphite and solid Br₂.", "Our list of phases has no other structure of this formula, so none was compared.", "Without spin–orbit coupling, the gap in r²SCAN+rVV10 of a halide of Tl or Pb is typically about 10% too narrow."], "structure": {"cell": {"a": 15.576, "b": 9.808, "c": 8.154, "beta": 102.27}, "sites": [["N", "8f", 0.0681, 0.2231, 0.3841], ["H", "8f", 0.0563, 0.1177, 0.8389], ["H", "8f", 0.157, 0.3313, 0.5589], ["H", "8f", 0.184, 0.1051, 0.072], ["H", "8f", 0.2369, 0.1242, 0.6902], ["Pb", "4e", 0, 0.4383, 0.25], ["C", "8f", 0.0385, 0.1012, 0.3209], ["C", "8f", 0.0795, 0.0189, 0.8883], ["C", "8f", 0.137, 0.2296, 0.5133], ["C", "8f", 0.1517, 0.0119, 0.0207], ["C", "8f", 0.1812, 0.1146, 0.5854], ["Br", "8f", 0.1268, 0.3884, 0.0238]], "relaxed_in": "r²SCAN+rVV10", "before_relaxation": {"source": "a measured one from the Crystallography Open Database", "space_group": "C2/c", "cell": {"a": 16.249, "b": 9.878, "c": 8.243, "beta": 104.79}, "sites": [["N", "8f", 0.068, 0.2174, 0.3853], ["H", "8f", 0.0584, 0.1092, 0.841], ["H", "8f", 0.1611, 0.3078, 0.5624], ["H", "8f", 0.1794, 0.0979, 0.0626], ["H", "8f", 0.2308, 0.1106, 0.6733], ["Pb", "4e", 0, 0.4306, 0.25], ["C", "8f", 0.0372, 0.0925, 0.3189], ["C", "8f", 0.079, 0.0256, 0.8853], ["C", "8f", 0.1405, 0.2242, 0.518], ["C", "8f", 0.1515, 0.0188, 0.0181], ["C", "8f", 0.1823, 0.1061, 0.5845], ["Br", "8f", 0.12, 0.3951, 0.0295]]}}, "values": {"formation_energy_eV_per_atom": -0.126, "energy_above_hull_meV_per_atom": 187, "cohesive_energy_eV_per_atom": 4.97, "band_gap_eV": 2.02, "gap_is_direct": true, "least_direct_gap_eV": 2.02, "density_g_per_cm3": 2.86, "volume_Å3_per_atom": 13.23, "magnetic_order": "none", "formation_energy_with_spin_orbit_eV_per_atom": -0.114, "band_gap_with_spin_orbit_eV": 1.96, "least_direct_gap_with_spin_orbit_eV": 1.96, "covalent_groups_of_non_metals_per_formula_unit": {"C10H8N2": 1}, "dimensions_of_bonding": 1, "is_polar": false, "nearest_neighbours_Å": {"H–C": 1.08, "N–C": 1.34, "N–Pb": 2.51, "H–Br": 2.79}, "neighbours": {"N": "2 C at 1.34 Å (120° apart) and 1 Pb at 2.51 Å", "H1, H2, H3 and H4": "1 C at 1.08 to 1.09 Å", "Pb": "2 N at 2.51 Å (65° apart) and 4 Br (2 at 3.01 and 2 at 3.15 Å) [PbN₂Br₄ octahedron, angles 65 to 115°]", "C1": "1 N at 1.34 Å and 2 C at 1.40 and 1.48 Å", "C2, C4 and C5": "1 H at 1.08 Å and 2 C at 1.38 to 1.40 Å (C–C–C 118 to 120°)", "C3": "1 H at 1.09 Å, 1 N at 1.34 Å and 1 C at 1.38 Å (N–C–C 123°)", "Br": "2 H at 2.79 and 2.80 Å (bonded to other atoms) and 2 Pb at 3.01 and 3.15 Å (Pb–Br–Pb 87°)"}, "shortest_distances_of_other_pairs_Å": {"Pb–C": 3.38}, "lowest_mixture_of_other_formulas": [{"formula": "NH4Br", "space_group": "P-43m", "share_of_atoms": 0.522, "formation_energy_eV_per_atom": -0.6, "structure_is_from": "the Materials Project"}, {"formula": "C", "share_of_atoms": 0.435}, {"formula": "Pb", "share_of_atoms": 0.043}], "energy_above_that_mixture_meV_per_atom": 187}, "measured": ["Measured at an unlisted temperature: a = 16.249 Å, b = 9.878 Å, c = 8.243 Å and β = 104.79° (Zhang and Wu, IUCrData, 2016; COD 1543454). The relaxed volume is 4.8% smaller. In the measured cell, the relaxed fractional coordinates put every atom but H within 0.15 Å of its measured place, and every H within 0.25 Å. A measured place of H is often rough, above all where it was found with X-rays, which hardly see H and put it too near the atom that it is bonded to.", "Measured: volume 13.90 Å³/atom (293 K, diffraction)."], "notes_on_the_results": {"notes": ["DFT reaches this structure both by itself and after a learned potential has taken the relaxation's first steps. No distortion of lower symmetry was looked for, except any that an order of spins or orbitals brings, so the crystal may be unstable against one.", "Through its 2 N and 4 Br, Pb shares edges with 2 Pb. That count leaves out C.", "The strongest bonds, judged by their lengths, form chains, and the shortest contact between those is H–Br at 2.80 Å. Between atoms other than H it is C–C at 3.34 Å.", "No moments survive from a start with parallel spins.", "The band gap is direct, at the zone-boundary point k = (1, 0, 0). Here k is in the reciprocal axes of the conventional cell."]}, "run_times": {"relaxation_and_ground_state": ["The learned potential PET-MAD, first guess at the structure, which DFT may not use (46 atoms): 24 s on 4 vCPUs (AMD EPYC).", "Our DFT code, r²SCAN+rVV10 single point, 3 runs (46 atoms): from 7 s (12 k-points) to 13 s (18 k-points, spin-polarised) on 16 vCPUs (AMD EPYC), summing to 30 s.", "Our DFT code, r²SCAN+rVV10 relaxation, 5 runs (46 atoms): from 10 s (18 k-points, 2 steps) to 31 s (18 k-points, 13 steps) on 16 vCPUs (AMD EPYC), summing to 92 s.", "Our DFT code, r²SCAN+rVV10 single point with band energies, 3 runs (46 atoms, 18 k-points): from 10 s (bands at 17 k-points) to 18 s (bands at 68 k-points) on 16 vCPUs (AMD EPYC), summing to 40 s.", "Our DFT code, r²SCAN+rVV10+SOC single point with band energies (46 atoms, 12 k-points, bands at 11 k-points): 19 s on 16 vCPUs (AMD EPYC).", "Together these used 50 vCPU-minutes."]}}